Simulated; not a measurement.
{"material": "TaIr", "structure_type": "space group Pmma", "space_group": "Pmma (51)", "method": "Plane-wave PAW DFT, on a perfect, fully ordered crystal. r²SCAN, PBEsol and RPBE each relaxed it at 0 K within its space group, and searched its primitive cell for a lower electronic or magnetic state. Each keeps its own lattice. The main method is r²SCAN, whose lattice and moments any further method takes, with no such search. Spin–orbit coupling is left out unless it's named. The linearised Boltzmann equation was solved with harmonic phonons and their couplings from density-functional perturbation theory. It leaves out thermal expansion, anharmonicity, defects, and scattering by other electrons or by spins. A mean resistivity is that of the mean conductivity. A mean free path is the Fermi surface's ρλ over the resistivity, unless it's weighted by the current.", "lab_check": "This method missed its lab check. At room temperature the main method differed from the measured phonon-limited resistivities of 10 compounds by a factor of 1.6 on average (7 too low). Studies of one compound can differ by 70%. It differed from 16 less certain values, most of which include defects' resistance, by a factor of 1.9 on average (15 too low).", "conventional_cell_by_method": {"r²SCAN": {"a_A": 13.781, "b_A": 2.8606, "c_A": 4.8286}, "PBEsol": {"a_A": 13.7048, "b_A": 2.8455, "c_A": 4.8109}, "RPBE": {"a_A": 13.9215, "b_A": 2.8911, "c_A": 4.8799}}, "primitive_cell_in_r²SCAN": {"vectors_A": [[13.781, 0.0, 0.0], [0.0, 2.8606, 0.0], [0.0, 0.0, 4.8286]], "fractional_sites": [["Ta", 0.25, 0.0, 0.0548], ["Ta", 0.75, 0.0, 0.9452], ["Ta", 0.0856, 0.0, 0.6755], ["Ta", 0.4144, 0.0, 0.6755], ["Ta", 0.9144, 0.0, 0.3245], ["Ta", 0.5856, 0.0, 0.3245], ["Ir", 0.25, 0.5, 0.5438], ["Ir", 0.75, 0.5, 0.4562], ["Ir", 0.082, 0.5, 0.177], ["Ir", 0.418, 0.5, 0.177], ["Ir", 0.918, 0.5, 0.823], ["Ir", 0.582, 0.5, 0.823]]}, "doubts": ["Some of these results are doubtful; see the notes after them."], "by_method": {"PBEsol": {"resistivity_uohm_cm": {"295 K": {"along a": 45.5, "along b": 25.2, "along c": 25.6, "mean": 29.8}, "373 K": {"along a": 57.8, "along b": 31.9, "along c": 32.7, "mean": 37.9}, "673 K": {"along a": 104.0, "along b": 56.1, "along c": 59.9, "mean": 68.0}}, "at_295_K": {"mean_free_path_nm": {"along a": 2.45, "along b": 2.58, "along c": 3.71}, "current_weighted_mean_free_path_nm": {"along a": 2.94, "along b": 3.33, "along c": 4.25}}, "on_the_0_K_Fermi_surface": {"electron_phonon_coupling": 0.764, "transport_coupling": {"along a": 0.842, "along b": 0.993, "along c": 0.672}, "log_mean_phonon_meV": 10.7, "squared_plasma_energy_eV2": {"along a": 20.7, "along b": 40.5, "along c": 30.0}}}, "RPBE": {"resistivity_uohm_cm": {"373 K": {"along a": 77.4, "along b": 43.3, "along c": 43.7, "mean": 50.9}, "673 K": {"along a": 134.0, "along b": 72.0, "along c": 77.4, "mean": 87.4}}}}, "no_result_at_295_K": {"r²SCAN": "Its harmonic phonons have imaginary modes, of up to 6i meV, beside which the resistivity has no converged value. With any such modes left out, the bulk's mean came to 45 µΩ cm at 295 K, which may be far off.", "RPBE": "Its harmonic phonons have imaginary modes, of up to 1.9i meV, beside which the resistivity has no converged value. With any such modes left out, the bulk's mean came to 40.2 µΩ cm at 295 K, which may be far off.", "r²SCAN with spin–orbit coupling": "Its harmonic phonons have imaginary modes, of up to 5.4i meV, beside which the resistivity has no converged value. With any such modes left out, the bulk's mean came to 57.7 µΩ cm at 295 K, which may be far off."}, "no_result_at_373_K": {"r²SCAN": "Its harmonic phonons have imaginary modes, of up to 5.7i meV, beside which the resistivity has no converged value. With any such modes left out, the bulk's mean came to 57.2 µΩ cm at 373 K, which may be far off.", "r²SCAN with spin–orbit coupling": "Its harmonic phonons have imaginary modes, of up to 5.2i meV, beside which the resistivity has no converged value. With any such modes left out, the bulk's mean came to 73.7 µΩ cm at 373 K, which may be far off."}, "no_result_at_673_K": {"r²SCAN": "Its harmonic phonons have imaginary modes, of up to 4.4i meV, beside which the resistivity has no converged value. With any such modes left out, the bulk's mean came to 106 µΩ cm at 673 K, which may be far off.", "r²SCAN with spin–orbit coupling": "Its harmonic phonons have imaginary modes, of up to 4.2i meV, beside which the resistivity has no converged value. With any such modes left out, the bulk's mean came to 136 µΩ cm at 673 K, which may be far off."}, "mean_resistivity_at_295_K": {"over_copper's_in_the_same_functional": {"PBEsol": 18.4}}, "notes_on_the_results": {"doubts": ["In r²SCAN, PBEsol, RPBE and r²SCAN with spin–orbit coupling the program warned that its phonons hadn't converged with their meshes.", "Its lattice has imaginary harmonic phonons at 295 K in r²SCAN, RPBE and r²SCAN with spin–orbit coupling, of up to 6i meV. Whether the real crystal keeps this structure wasn't calculated.", "By 673 K its mean free path is as short as 1 nm, or a few atomic spacings, where the Boltzmann equation is unreliable."]}, "run_times": ["r²SCAN relaxation of the crystal, with a search for lower electronic states, in the DFT code (12 atoms): 477 s on 32 vCPUs (Intel Xeon).", "PBEsol relaxation of the crystal, with a search for lower electronic states, in the DFT code (12 atoms): 263 s on 32 vCPUs (Intel Xeon).", "RPBE relaxation of the crystal, with a search for lower electronic states, in the DFT code (12 atoms): 231 s on 32 vCPUs (AMD EPYC 9755).", "r²SCAN phonons and phonon-limited resistivity, in the DFT code, 2 runs (12 atoms): 12,119 to 12,792 s each on 32 vCPUs (AMD EPYC 9755, Intel Xeon).", "PBEsol phonons and phonon-limited resistivity, in the DFT code (12 atoms): 381 s on one H100.", "RPBE phonons and phonon-limited resistivity, in the DFT code, 2 runs (12 atoms): 6,473 to 7,412 s each on 32 vCPUs (AMD EPYC 9755, Intel Xeon).", "r²SCAN with spin–orbit coupling phonons and phonon-limited resistivity, in the DFT code, in which at least one calculation stopped for want of memory: 414 s on 32 vCPUs (AMD EPYC 9755).", "r²SCAN with spin–orbit coupling phonons and phonon-limited resistivity, in the DFT code, 2 runs (12 atoms): 2,895 to 2,938 s each on one H100.", "PBEsol phonons and phonon-limited resistivity, in the DFT code (12 atoms): 7,448 s on 32 vCPUs (Intel Xeon).", "phonons and phonon-limited resistivity in the DFT code, with no result as it passed its time limit: 43,204 s on 32 vCPUs (Intel Xeon).", "r²SCAN phonons and phonon-limited resistivity, in the DFT code (12 atoms): 2,141 s on one H100."]}